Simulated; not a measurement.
{"formula": "Fe(CO3)(SO4)", "space_group": "P-1", "property": "magnetic ground state among collinear orders", "method": {"name": "r²SCAN+U+rVV10 (U = 2.5 eV on Fe)", "program": "dft", "known_error": "On oxides and halides with a U in our tests, it told rightly whether a magnet has a net moment or is an antiferromagnet in 158 of 184, missed measured ordered moments by 0.3 μB on average, and gave an order to 10 of 11 that really have none. Its competing phases and elements may have used any of our builds. Put on one zero, their energies agreed within 0.13 meV per atom in nine of ten, but about one magnetic run in fifty ended in another state."}, "notes": ["The moments are spins alone, and a site's is that within a sphere whose radius is about 0.4 of its atom's shortest bond.", "A label such as O1 counts that element's sites, in the structure's order.", "In our tests on oxides, the gap in r²SCAN with a U missed measured ones by 0.5 eV on average, and was about as often too wide as too narrow."], "caution": "Some of these results are doubtful; see the notes after them.", "structure": {"cell": {"a": 5.021, "b": 6.259, "c": 7.939, "alpha": 93, "beta": 96.78, "gamma": 93.16}, "sites": [["Fe", "2i", 0.1883, 0.2415, 0.3185], ["C", "2i", 0.2627, 0.2536, 0.0297], ["S", "2i", 0.2625, 0.7559, 0.4241], ["O", "2i", 0.0266, 0.2281, 0.0753], ["O", "2i", 0.1283, 0.5561, 0.3429], ["O", "2i", 0.1392, 0.8225, 0.5776], ["O", "2i", 0.2391, 0.9232, 0.3014], ["O", "2i", 0.306, 0.2492, 0.8784], ["O", "2i", 0.4494, 0.275, 0.5239], ["O", "2i", 0.4555, 0.2826, 0.1519]], "relaxed_in": "r²SCAN+U+rVV10 (U = 2.5 eV on Fe)", "starting_structure": "a calculated one from the Materials Project"}, "values": {"magnetic_order": "antiferromagnetic", "kind_of_order_is_decided_in_this_method": true, "net_moment_μB_per_formula_unit": 0.0, "site_moments_μB": {"Fe": [3.92, -3.92], "O1": [0.03, -0.03], "O5": [0.31, -0.31], "O6": [0.05, -0.05], "O7": [0.05, -0.05], "O3": [0.05, -0.05], "O2": [0.06, -0.06], "O4": [0.05, -0.05]}, "list_of_orders_from_another_structure_or_filling": [{"order": "the ground state's order (spins opposed in half of the Fe–Fe pairs at 4.89 Å, half at 5.09 Å, all at 5.11 Å and half at 6.05 Å)", "energy_meV_per_magnetic_atom": -16.8}, {"order": "spins opposed in half of the Fe–Fe pairs at 4.89 Å, half at 5.09 Å, none at 5.11 Å and half at 6.05 Å", "energy_meV_per_magnetic_atom": -15.3}, {"order": "spins opposed in none of the Fe–Fe pairs at 4.89 Å, all at 5.09 Å, all at 5.11 Å and all at 6.05 Å", "energy_meV_per_magnetic_atom": -7.0}, {"order": "spins opposed in all of the Fe–Fe pairs at 4.89 Å, all at 5.09 Å, none at 5.11 Å and all at 6.05 Å", "energy_meV_per_magnetic_atom": -6.9}, {"order": "parallel spins", "energy_meV_per_magnetic_atom": 0}]}, "ground_state": {"method": "r²SCAN+U+rVV10", "program": "dft", "energy_above_hull_meV_per_atom": 127}, "notes_on_the_results": {"notes": ["By their coarse meshes of k-points, the list's energies can be several meV off.", "The runs in the list of orders had another structure, spin state or filling of the orbitals than the ground state, so their energies don't measure the coupling of its spins.", "The crystal's relaxation began in space group P2_1/m with 20 atoms in the primitive cell, and didn't keep that symmetry.", "Spins are parallel out to 4.75 Å, and opposed in all of the Fe–Fe pairs at 4.83 Å and in none at 4.93 Å. The spins form alternating (1 −1 0) layers, 4.0 Å apart.", "This is the lowest state found from 16 collinear starts. The list's distances and energies, per Fe, are from rougher runs with fewer k-points, on the structure to which parallel spins first relaxed. With the two compared states relaxed and with the full k-points, this state lies 12.0 meV per Fe below parallel spins. The list leaves out further states, from −6.3 up.", "Parallel spins gain 62 meV per Fe by a distortion that changes the crystal's symmetry, to which an opposed order led, and the comparison allows for that."]}}